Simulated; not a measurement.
{"material": "Ru(0001) on LaAlO₃(10−14) (rhombohedral perovskite structure)", "family": "metal films on oxides and halides", "design": {"metal": "Ru(0001)", "substrate": "LaAlO3(10-14)"}, "interface": "Ru(0001) on LaAlO₃(10−14) (rhombohedral perovskite structure)", "metal_structure": "hcp", "model": "A clean film on a clean face, at 0 K. It is strained to a common cell with at least six of its atoms to a layer, and never to a smaller one or a multiple of that, even where the two lattices match, so it usually meets the face at many different sites. The work of adhesion is the work to part them, or twice the metal's surface energy if that is less. The contact angle follows from it by the Young–Dupré equation.", "method": "r²SCAN+rVV10 with PAW at 450 eV, in the DFT code. The learned potential PET-MAD searched for the face's reconstruction and the film's placing, and DFT relaxed the lowest that it found, with the ceramic's lower half held and the film's outer layers rigid. There is no dipole correction. Each material's crystal and surface energy, and an insulator's band edges, were calculated once beforehand, and aren't among this design's timed runs.", "check_against_measurements": {"summary": "The work of adhesion was compared with published wetting, mostly read at second hand (Harding 1970, Ogino 1973, Li 1992, Gladkikh 2015, and others). Nearly all is of liquid drops, whose works were divided by 0.78, the median ratio of the liquids' measured tensions to the calculated surface energies. On 46 pairs, changes were 0.73 J/m² off, against 0.84 for predicting none, but changes of substrate alone were no better than predicting none, and Fe, Co and Ni on silica came out about 1 J/m² too low. So the least change is supported only for a change of metal. A single contact angle, fitted to all pairs, does better, at 0.60. Pairs that reacted in the laboratory were left out, though some are allowed here, such as Ti on MgO. The angle was not scored, and the height and the barrier are unchecked. Three pairs that were found later, on Y₂O₃ and BaTiO₃, were missed by 0.4 to 0.6 J/m², and leave those figures nearly as they are. Only 16 of the listed crystals were compared, so the rest are unchecked, as are films of Sb, Bi and compounds.", "properties": {"work of adhesion": {"bar": "missed, with an error in a change of 0.73 J/m² where at most 0.45 was allowed, and 73% of signs right where 80% were needed", "least_change_taken_as_resolved": "0.8 J/m²"}}, "failed": {"a work of adhesion's change between two substrates": "an error in a change of 0.68 J/m², against a bar of 0.45 and 0.60 for predicting no change"}}, "work_of_adhesion_J_per_m2": 1.47, "work_to_part_J_per_m2": 1.47, "work_to_part_before_sides_relax_J_per_m2": 1.7, "work_to_part_by_PET_MAD_J_per_m2": 0.95, "contact_angle_degrees": 123, "metal_surface_energy_J_per_m2": 3.24, "ceramic_surface_energy_mean_of_both_faces_J_per_m2": 1.85, "first_layer_above_highest_ceramic_atom_angstrom": 1.89, "first_layer_to_nearest_ceramic_atom": {"Ru–O": {"least_angstrom": 2.04, "mean_angstrom": 2.77}, "Ru–La": {"least_angstrom": 3.11, "mean_angstrom": 3.56}, "Ru–Al": {"least_angstrom": 3.13, "mean_angstrom": 3.67}}, "in_the_top_angstrom_of_a_cell_of_the_bare_face": "4 O and 2 La", "area_angstrom2": 121.5, "film_principal_strains": [-0.0076, -0.0274], "angle_as_laid_between_film_shortest_in_plane_bond_and_face_shortest_repeat_degrees": 25.2, "k_mesh": [3, 2, 1], "electron_barrier_with_HSE06_edges_eV": 1.78, "ceramic_HSE06_gap_on_its_mesh_eV": 5.29, "barrier_range_over_the_middle_atoms_eV": 0.29, "barrier_definition": "The bulk's HSE06 conduction edge, lined up on the electrostatic potential at the slab's middle atoms, less the slab's r²SCAN+rVV10 Fermi level. The range is the span of those atoms' line-ups. That span is between single sites of a thin, relaxed slab, and isn't the mean's error. In 173 test designs the innermost atoms alone moved the mean by at most about 0.25 eV.", "bulk_HSE06_and_r2SCAN_edges_seconds_on_16_CPUs": 36, "crystals": ["LaAlO₃ is indexed in R-3c, with a = 5.353 Å, c = 13.077 Å, as DFT relaxed it. It started from the Crystallography Open Database's entry 1521190, which PET-MAD relaxed first."], "structure_relaxed_by_PET_MAD": {"cell_angstrom": [[-9.266, 0.0, 0.0], [0.011, -13.109, 0.0], [0.0, 0.0, 29.558]], "elements": ["O", "O", "O", "O", "O", "O", "La", "La", "La", "Al", "Al", "Al", "Al", "Al", "Al", "La", "La", "La", "O", "O", "O", "O", "O", "O", "O", "O", "O", "O", "O", "O", "O", "O", "O", "O", "O", "O", "La", "La", "La", "La", "La", "La", "Al", "Al", "Al", "Al", "Al", "Al", "O", "O", "O", "O", "O", "O", "O", "O", "O", "O", "O", "O", "O", "O", "O", "O", "O", "O", "La", "La", "La", "La", "La", "La", "Al", "Al", "Al", "Al", "Al", "Al", "O", "O", "O", "O", "O", "O", "O", "O", "O", "O", "O", "O", "O", "O", "O", "O", "O", "O", "La", "La", "La", "Al", "Al", "Al", "La", "La", "La", "Al", "Al", "Al", "O", "O", "O", "O", "O", "O", "O", "O", "O", "O", "O", "O", "Ru", "Ru", "Ru", "Ru", "Ru", "Ru", "Ru", "Ru", "Ru", "Ru", "Ru", "Ru", "Ru", "Ru", "Ru", "Ru", "Ru", "Ru", "Ru", "Ru", "Ru", "Ru", "Ru", "Ru", "Ru", "Ru", "Ru", "Ru", "Ru", "Ru", "Ru", "Ru", "Ru", "Ru", "Ru", "Ru", "Ru", "Ru", "Ru", "Ru", "Ru", "Ru", "Ru", "Ru", "Ru", "Ru", "Ru", "Ru", "Ru", "Ru", "Ru", "Ru", "Ru", "Ru", "Ru", "Ru", "Ru", "Ru", "Ru", "Ru", "Ru", "Ru", "Ru", "Ru", "Ru", "Ru", "Ru", "Ru", "Ru", "Ru", "Ru", "Ru", "Ru", "Ru", "Ru", "Ru", "Ru", "Ru", "Ru", "Ru"], "positions_angstrom": [[-8.274, -7.912, 5.5], [-5.181, -12.282, 5.5], [-2.1, -3.542, 5.5], [-0.94, -11.727, 5.5], [-7.125, -2.988, 5.5], [-4.033, -7.357, 5.5], [0.005, -9.826, 6.442], [-6.18, -1.087, 6.442], [-3.088, -5.456, 6.442], [-0.106, -12.923, 6.59], [-6.291, -4.184, 6.59], [-3.198, -8.553, 6.59], [-6.032, -11.097, 6.59], [-2.95, -2.358, 6.59], [-9.124, -6.727, 6.59], [-6.166, -7.653, 6.442], [-3.074, -12.022, 6.442], [-9.259, -3.283, 6.442], [-1.509, -7.679, 6.476], [-7.683, -12.048, 6.476], [-4.602, -3.309, 6.476], [-4.646, -9.794, 6.476], [-1.564, -1.055, 6.476], [-7.738, -5.425, 6.476], [-7.026, -9.774, 7.612], [-3.945, -1.035, 7.612], [-0.852, -5.405, 7.612], [-5.375, -5.561, 7.612], [-2.282, -9.931, 7.612], [-8.467, -1.192, 7.612], [-8.512, -7.495, 8.087], [-5.419, -11.865, 8.087], [-2.338, -3.126, 8.087], [-0.627, -12.09, 8.087], [-6.812, -3.35, 8.087], [-3.719, -7.72, 8.087], [-4.611, -9.821, 9.212], [-1.53, -1.082, 9.212], [-7.704, -5.452, 9.212], [-7.697, -12.007, 9.212], [-4.616, -3.268, 9.212], [-1.523, -7.638, 9.212], [-7.697, -8.734, 9.183], [-4.604, -13.104, 9.183], [-1.523, -4.365, 9.183], [-1.524, -10.909, 9.183], [-7.71, -2.17, 9.183], [-4.617, -6.54, 9.183], [-6.096, -7.725, 9.175], [-3.004, -12.094, 9.175], [-9.189, -3.355, 9.175], [-0.04, -9.735, 9.175], [-6.226, -0.996, 9.175], [-3.133, -5.365, 9.175], [-5.511, -5.448, 10.459], [-2.418, -9.818, 10.459], [-8.604, -1.079, 10.459], [-6.965, -9.94, 10.459], [-3.884, -1.201, 10.459], [-0.791, -5.57, 10.459], [-8.339, -7.633, 10.608], [-5.246, -12.002, 10.608], [-2.165, -3.263, 10.608], [-0.699, -11.88, 10.608], [-6.884, -3.141, 10.608], [-3.792, -7.511, 10.608], [-9.237, -9.813, 11.815], [-6.157, -1.076, 11.845], [-3.045, -5.436, 11.83], [-6.139, -7.625, 11.819], [-3.062, -12.004, 11.822], [-9.234, -3.261, 11.821], [-9.23, -13.1, 11.88], [-6.135, -4.356, 11.881], [-3.056, -8.731, 11.871], [-6.152, -10.904, 11.874], [-3.074, -2.166, 11.886], [-9.235, -6.53, 11.876], [-1.454, -7.711, 11.897], [-7.625, -12.096, 11.895], [-4.544, -3.343, 11.894], [-4.664, -9.729, 11.888], [-1.591, -0.989, 11.892], [-7.737, -5.36, 11.893], [-7.042, -9.742, 12.999], [-3.958, -1.023, 13.062], [-0.839, -5.343, 13.0], [-5.326, -5.57, 13.025], [-2.262, -9.969, 12.99], [-8.454, -1.237, 13.013], [-0.618, -12.086, 13.447], [-6.793, -3.348, 13.492], [-3.696, -7.726, 13.456], [-8.501, -7.484, 13.439], [-5.408, -11.854, 13.46], [-2.326, -3.122, 13.475], [-4.607, -9.792, 14.612], [-1.543, -1.047, 14.592], [-7.645, -5.442, 14.6], [-7.629, -8.799, 14.423], [-4.562, -0.061, 14.487], [-1.416, -4.454, 14.47], [-7.69, -11.966, 14.635], [-4.569, -3.272, 14.668], [-1.481, -7.651, 14.612], [-1.583, -10.82, 14.428], [-7.781, -2.064, 14.484], [-4.634, -6.461, 14.448], [-6.109, -7.663, 14.461], [-3.01, -12.058, 14.506], [-9.202, -3.294, 14.571], [-9.27, -9.765, 14.464], [-6.203, -1.019, 14.507], [-3.038, -5.414, 14.492], [-5.418, -5.343, 15.635], [-2.431, -9.663, 15.534], [-8.688, -0.849, 15.562], [-6.84, -9.954, 15.562], [-3.784, -1.204, 15.72], [-0.54, -5.682, 15.532], [-16.338, -1.958, 17.688], [-11.777, -1.948, 17.59], [-9.428, -3.222, 17.63], [-16.398, -4.541, 17.689], [-14.068, -3.235, 17.765], [-11.782, -4.539, 17.665], [-9.468, -5.857, 17.566], [-16.402, -7.172, 17.68], [-14.097, -5.84, 17.607], [-11.781, -7.148, 17.704], [-9.412, -8.48, 17.683], [-16.342, -9.803, 17.597], [-14.066, -8.455, 17.7], [-11.737, -9.765, 17.582], [-9.399, -11.102, 17.676], [-16.308, -12.424, 17.727], [-14.037, -11.121, 17.683], [-11.688, -12.388, 17.653], [-9.341, -0.608, 17.546], [-14.031, -0.623, 17.609], [-8.652, -1.916, 19.725], [-13.267, -1.915, 19.777], [-10.959, -3.222, 19.704], [-8.653, -4.551, 19.713], [-15.607, -3.232, 19.794], [-13.268, -4.567, 19.775], [-10.94, -5.855, 19.755], [-8.643, -7.157, 19.732], [-15.58, -5.865, 19.766], [-13.277, -7.162, 19.769], [-10.957, -8.485, 19.747], [-8.616, -9.787, 19.76], [-15.595, -8.487, 19.758], [-13.25, -9.784, 19.75], [-10.952, -11.09, 19.724], [-8.643, -12.417, 19.744], [-15.579, -11.086, 19.753], [-13.263, -12.417, 19.746], [-10.942, -0.615, 19.7], [-15.572, -0.611, 19.778], [-16.372, -1.924, 21.93], [-11.739, -1.924, 21.93], [-9.421, -3.235, 21.93], [-16.37, -4.546, 21.93], [-14.054, -3.235, 21.93], [-11.736, -4.546, 21.93], [-9.419, -5.857, 21.93], [-16.367, -7.168, 21.93], [-14.052, -5.857, 21.93], [-11.734, -7.168, 21.93], [-9.416, -8.479, 21.93], [-16.365, -9.79, 21.93], [-14.05, -8.479, 21.93], [-11.732, -9.79, 21.93], [-9.414, -11.1, 21.93], [-16.363, -12.411, 21.93], [-14.048, -11.1, 21.93], [-11.73, -12.411, 21.93], [-9.423, -0.614, 21.93], [-14.056, -0.614, 21.93], [-8.65, -1.924, 24.058], [-13.283, -1.924, 24.058], [-10.965, -3.235, 24.058], [-8.648, -4.546, 24.058], [-15.598, -3.235, 24.058], [-13.281, -4.546, 24.058], [-10.963, -5.857, 24.058], [-8.645, -7.168, 24.058], [-15.596, -5.857, 24.058], [-13.279, -7.168, 24.058], [-10.961, -8.479, 24.058], [-8.643, -9.79, 24.058], [-15.594, -8.479, 24.058], [-13.276, -9.79, 24.058], [-10.959, -11.1, 24.058], [-8.641, -12.411, 24.058], [-15.592, -11.1, 24.058], [-13.274, -12.411, 24.058], [-10.968, -0.614, 24.058], [-15.601, -0.614, 24.058]]}, "structure_relaxed_by_DFT": {"cell_angstrom": [[-9.266, 0.0, 0.0], [0.011, -13.109, 0.0], [0.0, 0.0, 29.558]], "elements": ["O", "O", "O", "O", "O", "O", "La", "La", "La", "Al", "Al", "Al", "Al", "Al", "Al", "La", "La", "La", "O", "O", "O", "O", "O", "O", "O", "O", "O", "O", "O", "O", "O", "O", "O", "O", "O", "O", "La", "La", "La", "La", "La", "La", "Al", "Al", "Al", "Al", "Al", "Al", "O", "O", "O", "O", "O", "O", "O", "O", "O", "O", "O", "O", "O", "O", "O", "O", "O", "O", "La", "La", "La", "La", "La", "La", "Al", "Al", "Al", "Al", "Al", "Al", "O", "O", "O", "O", "O", "O", "O", "O", "O", "O", "O", "O", "O", "O", "O", "O", "O", "O", "La", "La", "La", "Al", "Al", "Al", "La", "La", "La", "Al", "Al", "Al", "O", "O", "O", "O", "O", "O", "O", "O", "O", "O", "O", "O", "Ru", "Ru", "Ru", "Ru", "Ru", "Ru", "Ru", "Ru", "Ru", "Ru", "Ru", "Ru", "Ru", "Ru", "Ru", "Ru", "Ru", "Ru", "Ru", "Ru", "Ru", "Ru", "Ru", "Ru", "Ru", "Ru", "Ru", "Ru", "Ru", "Ru", "Ru", "Ru", "Ru", "Ru", "Ru", "Ru", "Ru", "Ru", "Ru", "Ru", "Ru", "Ru", "Ru", "Ru", "Ru", "Ru", "Ru", "Ru", "Ru", "Ru", "Ru", "Ru", "Ru", "Ru", "Ru", "Ru", "Ru", "Ru", "Ru", "Ru", "Ru", "Ru", "Ru", "Ru", "Ru", "Ru", "Ru", "Ru", "Ru", "Ru", "Ru", "Ru", "Ru", "Ru", "Ru", "Ru", "Ru", "Ru", "Ru", "Ru"], "positions_angstrom": [[-8.274, -7.912, 5.5], [-5.181, -12.282, 5.5], [-2.1, -3.542, 5.5], [-0.94, -11.727, 5.5], [-7.125, -2.988, 5.5], [-4.033, -7.357, 5.5], [0.005, -9.826, 6.442], [-6.18, -1.087, 6.442], [-3.088, -5.456, 6.442], [-0.106, -12.923, 6.59], [-6.291, -4.184, 6.59], [-3.198, -8.553, 6.59], [-6.032, -11.097, 6.59], [-2.95, -2.358, 6.59], [-9.124, -6.727, 6.59], [-6.166, -7.653, 6.442], [-3.074, -12.022, 6.442], [-9.259, -3.283, 6.442], [-1.509, -7.679, 6.476], [-7.683, -12.048, 6.476], [-4.602, -3.309, 6.476], [-4.646, -9.794, 6.476], [-1.564, -1.055, 6.476], [-7.738, -5.425, 6.476], [-7.026, -9.774, 7.612], [-3.945, -1.035, 7.612], [-0.852, -5.405, 7.612], [-5.375, -5.561, 7.612], [-2.282, -9.931, 7.612], [-8.467, -1.192, 7.612], [-8.512, -7.495, 8.087], [-5.419, -11.865, 8.087], [-2.338, -3.126, 8.087], [-0.627, -12.09, 8.087], [-6.812, -3.35, 8.087], [-3.719, -7.72, 8.087], [-4.611, -9.821, 9.212], [-1.53, -1.082, 9.212], [-7.704, -5.452, 9.212], [-7.697, -12.007, 9.212], [-4.616, -3.268, 9.212], [-1.523, -7.638, 9.212], [-7.697, -8.734, 9.183], [-4.604, -13.104, 9.183], [-1.523, -4.365, 9.183], [-1.524, -10.909, 9.183], [-7.71, -2.17, 9.183], [-4.617, -6.54, 9.183], [-6.096, -7.725, 9.175], [-3.004, -12.094, 9.175], [-9.189, -3.355, 9.175], [-0.04, -9.735, 9.175], [-6.226, -0.996, 9.175], [-3.133, -5.365, 9.175], [-5.511, -5.448, 10.459], [-2.418, -9.818, 10.459], [-8.604, -1.079, 10.459], [-6.965, -9.94, 10.459], [-3.884, -1.201, 10.459], [-0.791, -5.57, 10.459], [-8.339, -7.633, 10.608], [-5.246, -12.002, 10.608], [-2.165, -3.263, 10.608], [-0.699, -11.88, 10.608], [-6.884, -3.141, 10.608], [-3.792, -7.511, 10.608], [-9.241, -9.814, 11.837], [-6.15, -1.078, 11.861], [-3.052, -5.446, 11.845], [-6.144, -7.633, 11.838], [-3.061, -12.003, 11.843], [-9.234, -3.267, 11.837], [-9.227, -13.097, 11.877], [-6.142, -4.358, 11.878], [-3.059, -8.732, 11.878], [-6.147, -10.903, 11.876], [-3.066, -2.168, 11.882], [-9.237, -6.535, 11.877], [-1.454, -7.718, 11.881], [-7.614, -12.102, 11.882], [-4.543, -3.344, 11.883], [-4.67, -9.723, 11.87], [-1.587, -0.983, 11.873], [-7.746, -5.358, 11.871], [-7.046, -9.741, 12.998], [-3.941, -1.023, 13.064], [-0.845, -5.346, 12.996], [-5.331, -5.574, 13.02], [-2.266, -9.982, 12.994], [-8.453, -1.229, 13.023], [-0.606, -12.084, 13.428], [-6.804, -3.35, 13.45], [-3.704, -7.718, 13.435], [-8.504, -7.484, 13.419], [-5.386, -11.856, 13.446], [-2.313, -3.116, 13.438], [-4.612, -9.794, 14.615], [-1.513, -1.06, 14.565], [-7.666, -5.445, 14.586], [-7.638, -8.804, 14.431], [-4.54, -0.073, 14.495], [-1.426, -4.451, 14.459], [-7.679, -11.985, 14.605], [-4.577, -3.28, 14.615], [-1.495, -7.644, 14.606], [-1.576, -10.822, 14.446], [-7.768, -2.077, 14.476], [-4.648, -6.458, 14.451], [-6.119, -7.662, 14.458], [-2.986, -12.08, 14.518], [-9.208, -3.292, 14.546], [-9.277, -9.759, 14.456], [-6.182, -1.033, 14.476], [-3.059, -5.394, 14.468], [-5.451, -5.323, 15.614], [-2.44, -9.654, 15.524], [-8.633, -0.892, 15.598], [-6.844, -9.974, 15.542], [-3.755, -1.234, 15.731], [-0.567, -5.663, 15.527], [-16.359, -1.943, 17.634], [-11.785, -1.928, 17.557], [-9.429, -3.226, 17.606], [-16.38, -4.532, 17.662], [-14.066, -3.227, 17.72], [-11.774, -4.536, 17.633], [-9.457, -5.848, 17.541], [-16.406, -7.176, 17.642], [-14.09, -5.833, 17.549], [-11.793, -7.138, 17.677], [-9.401, -8.465, 17.656], [-16.354, -9.792, 17.565], [-14.054, -8.434, 17.679], [-11.735, -9.757, 17.56], [-9.408, -11.091, 17.641], [-16.315, -12.404, 17.699], [-14.042, -11.112, 17.664], [-11.703, -12.364, 17.626], [-9.363, -0.592, 17.543], [-14.035, -0.61, 17.565], [-8.648, -1.911, 19.698], [-13.268, -1.91, 19.738], [-10.956, -3.217, 19.674], [-8.641, -4.537, 19.68], [-15.603, -3.214, 19.735], [-13.261, -4.542, 19.732], [-10.952, -5.846, 19.732], [-8.634, -7.157, 19.7], [-15.586, -5.85, 19.738], [-13.268, -7.16, 19.74], [-10.948, -8.464, 19.722], [-8.638, -9.78, 19.732], [-15.59, -8.464, 19.732], [-13.273, -9.776, 19.724], [-10.946, -11.092, 19.695], [-8.644, -12.395, 19.716], [-15.579, -11.088, 19.722], [-13.27, -12.398, 19.719], [-10.961, -0.604, 19.679], [-15.588, -0.602, 19.739], [-16.372, -1.917, 21.857], [-11.739, -1.917, 21.857], [-9.421, -3.227, 21.857], [-16.37, -4.538, 21.857], [-14.054, -3.227, 21.857], [-11.737, -4.538, 21.857], [-9.419, -5.849, 21.857], [-16.368, -7.16, 21.857], [-14.052, -5.849, 21.857], [-11.735, -7.16, 21.857], [-9.417, -8.471, 21.857], [-16.366, -9.782, 21.857], [-14.05, -8.471, 21.857], [-11.732, -9.782, 21.857], [-9.415, -11.093, 21.857], [-16.363, -12.404, 21.857], [-14.048, -11.093, 21.857], [-11.73, -12.404, 21.857], [-9.424, -0.606, 21.857], [-14.057, -0.606, 21.857], [-8.65, -1.917, 23.985], [-13.283, -1.917, 23.985], [-10.966, -3.228, 23.985], [-8.648, -4.538, 23.985], [-15.599, -3.228, 23.985], [-13.281, -4.538, 23.985], [-10.964, -5.849, 23.985], [-8.646, -7.16, 23.985], [-15.597, -5.849, 23.985], [-13.279, -7.16, 23.985], [-10.961, -8.471, 23.985], [-8.644, -9.782, 23.985], [-15.594, -8.471, 23.985], [-13.277, -9.782, 23.985], [-10.959, -11.093, 23.985], [-8.641, -12.404, 23.985], [-15.592, -11.093, 23.985], [-13.274, -12.404, 23.985], [-10.968, -0.606, 23.985], [-15.601, -0.606, 23.985]]}, "run_times": ["search of a film's placings with PET-MAD (200 atoms): 286 s on 16 vCPUs (AMD EPYC).", "r²SCAN+rVV10 relaxation of a slab, 5 runs (80 to 200 atoms): 55 to 538 s each on 16 vCPUs (AMD EPYC).", "r²SCAN+rVV10 levels of a slab (200 atoms): 223 s on 16 vCPUs (Intel Xeon)."]}